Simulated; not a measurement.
{"formula": "CeNiScSe3", "space_group": "Cmcm", "property": "relaxed structure and formation energy", "method": {"name": "r²SCAN", "program": "dft", "known_error": "On compounds other than oxides and halides in our tests, it missed measured formation enthalpies by 0.06 eV per atom and volumes by 1.6% on average. Its competing phases and elements may have used any of our builds. Put on one zero, their energies agreed within 0.13 meV per atom in nine of ten, but about one magnetic run in fifty ended in another state."}, "notes": ["A learned potential took the relaxation's first steps, and DFT finished it. No distortion of lower symmetry was looked for, except any that an order of spins or orbitals brings, so the crystal may be unstable against one.", "The hull is built from a list of measured and predicted phases of these elements, in the same method. Most of those were relaxed by a learned potential and then loosely by DFT, which in a few left the potential's cell as it was.", "In our tests the cohesive energies of 22 transition metals missed by 0.4 eV per atom on average, and a compound carries its elements' errors in proportion.", "A label such as Se1 counts that element's sites, in the structure's order.", "Our list of phases has no other structure of this formula, so none was compared.", "r²SCAN leaves the 4f electron of trivalent Ce at the Fermi level, which can make an insulator a metal. A partly filled 4f shell has several states in r²SCAN, and a calculation can end in one that is up to 0.1 eV per atom above the lowest.", "r²SCAN can give a metal moments that are too large, or that the real one lacks, and can choose the wrong order.", "The moment on Ce is the spin alone, without the orbital moment, which opposes the spin and is usually larger."], "caution": "Some of these results are doubtful; see the notes after them.", "values": {"formation_energy_eV_per_atom": -1.674, "energy_above_hull_meV_per_atom": 88, "cohesive_energy_eV_per_atom": 5.05, "band_gap_eV": 0.0, "states_at_fermi_level_per_eV_per_atom": 0.03, "unenhanced_sommerfeld_coefficient_mJ_per_K2_per_mol_of_atoms": 0.07, "density_g_per_cm3": 6.34, "volume_Å3_per_atom": 20.99, "magnetic_order": "ferromagnetic", "kind_of_order_is_decided_in_this_method": false, "net_moment_μB_per_formula_unit": 1.0, "dimensions_of_bonding": 3, "is_polar": false, "nearest_neighbours_Å": {"Ni–Se": 2.37, "Sc–Se": 2.68, "Ce–Se": 2.96}, "neighbours": {"Ce": "8 Se (2 at 2.96, 4 at 3.06 and 2 at 3.40 Å), 3 Ni (2 at 3.48 and 1 at 3.57 Å) and 2 Ce at 3.92 Å", "Ni": "4 Se (2 at 2.37 and 2 at 2.38 Å) and 4 Sc at 3.19 Å [NiSe₄ tetrahedron, angles 104 to 111°]", "Sc": "6 Se (2 at 2.68 and 4 at 2.75 Å) and 4 Ni at 3.19 Å [ScSe₆ octahedron]", "Se1": "2 Ni at 2.38 Å (111° apart), 2 Sc at 2.68 Å and 2 Ce at 2.96 Å", "Se2": "1 Ni at 2.37 Å, 2 Sc at 2.75 Å and 3 Ce (2 at 3.06 and 1 at 3.40 Å)"}, "shortest_distances_of_other_pairs_Å": {"Ni–Ni": 3.92, "Sc–Sc": 3.92}, "lowest_mixture_of_other_formulas": [{"formula": "CeScSe3", "space_group": "Cmcm", "share_of_atoms": 0.833, "formation_energy_eV_per_atom": -2.115, "structure_is_by_analogy": true}, {"formula": "Ni", "share_of_atoms": 0.167}], "energy_above_that_mixture_meV_per_atom": 88}, "structure": {"cell": {"a": 3.921, "b": 12.902, "c": 9.959}, "sites": [["Ce", "4c", 0, 0.2513, 0.25], ["Ni", "4c", 0, 0.5282, 0.25], ["Sc", "4a", 0, 0, 0], ["Se", "4c", 0, 0.9236, 0.25], ["Se", "8f", 0, 0.3585, 0.5623]], "relaxed_in": "r²SCAN", "before_relaxation": {"source": "a calculated one from the Open Quantum Materials Database", "space_group": "Cmcm", "cell": {"a": 3.958, "b": 13, "c": 10}, "sites": [["Ce", "4c", 0, 0.2502, 0.25], ["Ni", "4c", 0, 0.5286, 0.25], ["Sc", "4a", 0, 0, 0], ["Se", "4c", 0, 0.9239, 0.25], ["Se", "8f", 0, 0.358, 0.56]]}}, "notes_on_the_results": {"notes": ["The states at the Fermi level are averaged over about 0.1 eV. Its bands overlap so little that this average may be what gives it most of them, so they and the Sommerfeld coefficient are only rough.", "Through its 8 Se, Ce shares faces with 2 Ce, edges with 4 Ce, 3 Ni and 6 Sc, and corners with 4 Ni and 4 Sc. Through its 4 Se, Ni shares edges with 3 Ce and 4 Sc, and corners with 4 Ce and 2 Ni (Ni–Se–Ni 111°). Through its 6 Se, Sc shares edges with 6 Ce, 4 Ni and 2 Sc, and corners with 4 Ce and 2 Sc (Sc–Se–Sc 137°).", "The formation energy is relative to fcc Ce, ferromagnetic fcc Ni, hcp Sc (ferromagnetic in r²SCAN, unlike the real metal; the moments lower that metal by about 40 meV per Sc atom) and trigonal Se.", "The magnetic order is undecided, since the lowest states are too close to rank with confidence.", "A distortion to a lower symmetry shifts atoms by up to 0.02 Å, which is averaged out in the structure that is given.", "Any gap is under 0.05 eV, as the valence and conduction bands touch or nearly do.", "Its bands, in r²SCAN, touch or overlap only slightly, and that functional can close a real gap."]}, "run_times": {"relaxation_and_ground_state": ["The learned potential PET-OMat, first guess at the structure, which DFT may not use (12 atoms): 12 s on 4 vCPUs (AMD EPYC).", "r²SCAN single point, 3 runs (12 atoms, spin-polarised): from 80 s (48 k-points) to 3.3 min (160 k-points, light settings) on 4 vCPUs (Intel Xeon), summing to 6.8 min.", "r²SCAN single point, 15 runs (spin-polarised): from 29 s (12 atoms, 192 k-points, light settings) to 13 min (24 atoms, 180 k-points) on 16 vCPUs (Intel Xeon), summing to 56 min.", "r²SCAN relaxation, 2 runs (spin-polarised, 7 steps): 4.4 min (12 atoms, 160 k-points) and 6.8 min (24 atoms, 90 k-points) on 16 vCPUs (Intel Xeon).", "r²SCAN single point (12 atoms, 160 k-points, light settings): 14 s on 4 vCPUs (Intel Xeon).", "r²SCAN single point with band energies, 4 runs (12 atoms, 360 k-points, spin-polarised): from 2.6 min (bands at 15 k-points) to 7.3 min (bands at 296 k-points) on 16 vCPUs (Intel Xeon), summing to 17 min.", "Together these used 23 vCPU-hours."]}}